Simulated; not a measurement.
{"formula": "C8H12N2O4", "space_group": "P-1", "property": "Bader charges", "method": {"name": "r²SCAN+rVV10, with Bader's analysis of the density", "program": "our DFT code", "known_error": "In our tests on over 100 crystals, our DFT code's and VASP's mean charges of an element differed by 0.01 e in the median, and by about 0.3 e at most, in perchlorates, where our DFT code's match a calculation with all the electrons."}, "notes": ["Sites are numbered by element in the order of the structure's list, and are given only where an element's atoms differ by 0.05 e or more.", "A Bader charge is not an oxidation state: in a salt it's usually smaller, and in an alloy it also counts how the atoms share the space.", "Our own script averages the atoms' charges, and gives any maximum of the density on a bond between two like atoms of a non-metal or metalloid to those atoms.", "The remaining notes are on the crystal's structure and ground state.", "In a crystal of molecules, the gap in r²SCAN+rVV10 was typically 35 to 45% narrower than by G₀W₀ in our tests."], "structure": {"cell": {"a": 5.349, "b": 7.888, "c": 11.682, "alpha": 68.74, "beta": 87.71, "gamma": 90.5}, "sites": [["C", "2i", -0.008, 0.0478, 0.3783], ["C", "2i", 0.0148, 0.1653, 0.0073], ["C", "2i", 0.1572, 0.4064, 0.6516], ["C", "2i", 0.1878, 0.8956, 0.5552], ["C", "2i", 0.2007, 0.1043, 0.9465], ["C", "2i", 0.2998, 0.4593, 0.1933], ["C", "2i", 0.3453, 0.3122, 0.5991], ["C", "2i", 0.495, 0.6317, 0.851], ["H", "2i", -0.0134, 0.087, 0.2794], ["H", "2i", -0.0034, 0.3133, 0.6904], ["H", "2i", 0.0256, 0.2991, 0.0128], ["H", "2i", 0.0892, 0.5258, 0.5797], ["H", "2i", 0.1192, 0.4304, 0.1634], ["H", "2i", 0.2316, 0.4426, 0.7254], ["H", "2i", 0.2917, 0.4073, 0.2939], ["H", "2i", 0.3421, 0.8113, 0.5982], ["H", "2i", 0.363, 0.1892, 0.9024], ["H", "2i", 0.336, 0.6053, 0.1602], ["H", "2i", 0.4074, 0.8571, 0.869], ["H", "2i", 0.3863, 0.8553, 0.3607], ["O", "2i", 0.2934, 0.5586, 0.8962], ["O", "2i", 0.3536, 0.3236, 0.492], ["O", "2i", 0.4505, 0.1958, 0.1669], ["O", "2i", 0.4974, 0.2079, 0.6814], ["N", "2i", 0.1857, 0.9397, 0.9392], ["N", "2i", 0.1788, 0.9434, 0.4337]], "relaxed_in": "r²SCAN+rVV10", "starting_structure": "a measured one from the Crystallography Open Database"}, "values": {"mean_charges_e": {"C": 0.68, "H": 0.18, "O": -1.25, "N": -1.31}, "charges_of_unlike_sites_e": {"C1": 0.57, "C2": 0.56, "C3": -0.04, "C4": 0.57, "C5": 0.56, "C6": -0.06, "C7": 1.66, "C8": 1.65, "H1": 0.1, "H2": 0.05, "H3": 0.15, "H4": 0.07, "H5": 0.08, "H6": 0.06, "H7": 0.11, "H8": 0.13, "H9": 0.11, "H10": 0.03, "H11": 0.63, "H12": 0.63}, "mean_basin_volumes_Å3": {"C": 8.5, "H": 5.2, "O": 16.9, "N": 14.8}}, "ground_state": {"method": "r²SCAN+rVV10", "program": "our DFT code", "energy_above_hull_meV_per_atom": 180, "magnetic_order": "none"}, "notes_on_the_results": {"notes": ["The remaining notes are on the crystal's structure and ground state.", "Its volume ends 9% smaller than in the measured structure from which it began. The calculation leaves out thermal and zero-point expansion."]}, "run_times": {"this_property": ["Our DFT code, r²SCAN+rVV10 single point with Bader charges (52 atoms, 96 k-points): 29 s on 16 vCPUs (AMD EPYC)."]}}